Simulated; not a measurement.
{"formula": "Li2BaNb2O7", "space_group": "C2/m", "property": "effective masses", "method": {"name": "r²SCAN without spin–orbit coupling or phonons, as the bare bands' conductivity masses, averaged over each edge's carriers at 300 K", "program": "The DFT code and BoltzTraP2 26.3.1", "known_error": "We have no test on bands as narrow as its holes', whose masses depend strongly on the functional, and whose real carriers often hop as small polarons, while in our tests the electrons' masses of 12 semiconductors were 8% off HSE06's."}, "notes": ["A carrier's mass is the harmonic mean over directions.", "The distance to the next band is the least at one k-point, among the states within 0.1 eV of the edge.", "Values are capped at 50 mₑ. A heavier mass is only rough, and the interpolation's noise can make it far too light.", "Coordinates of k are in the reciprocal axes of the conventional cell.", "The remaining notes are on the crystal's structure and ground state.", "The gap in r²SCAN is typically 20 to 30% too narrow, by our tests."], "structure": {"cell": {"a": 5.674, "b": 5.672, "c": 9.389, "beta": 107.26}, "sites": [["Li", "4g", 0, 0.2459, 0], ["Ba", "2c", 0, 0, 0.5], ["Nb", "4i", 0.395, 0, 0.2599], ["O", "2d", 0, 0.5, 0.5], ["O", "4i", 0.2766, 0, 0.0538], ["O", "8j", 0.1358, 0.2498, 0.2759]], "relaxed_in": "r²SCAN", "starting_structure": "a calculated one from the Alexandria database"}, "values": {"electron_mass_mₑ": 0.6, "electron_masses_by_direction_mₑ": {"along a": 0.38, "along b": 0.43, "normal to the ab plane": "over 50"}, "electron_density_of_states_mass_mₑ": 1.4, "effective_density_of_conduction_states_at_300_K_per_cm3": 4e+19, "conduction_bottom_at": "Γ", "distance_to_the_next_conduction_band_eV": 0.05, "hole_mass_mₑ": 3.0, "hole_masses_by_direction_mₑ": {"along b": 2.1, "along a": 2.2, "normal to the ab plane": 13}, "hole_density_of_states_mass_mₑ": 4.2, "effective_density_of_valence_states_at_300_K_per_cm3": 2.1e+20, "valence_top_at": "zone-boundary point k = (1, 0, −0.5)", "distance_to_the_next_valence_band_eV": 0.0}, "ground_state": {"method": "r²SCAN", "program": "dft", "energy_above_hull_meV_per_atom": 18, "magnetic_order": "none"}, "notes_on_the_results": {"notes": ["Electrons, whose edge lies at Γ: 0.38 mₑ along a, 0.43 along b and 130 normal to the ab plane, with a harmonic mean of 0.60. Their density-of-states mass, with all bands and valleys, is 1.37 mₑ. At the edge's own wavevector, the next band lies 0.08 eV higher. Among the states within 0.1 eV of the edge, that vertical distance falls to about 0.05 eV."]}, "run_times": {"this_property": ["r²SCAN single point with band energies, 5 runs (12 atoms, 75 k-points): from 8 s (bands at 295 k-points) to 21 s (bands at 320 k-points) on 16 vCPUs (Intel Xeon), summing to 62 s.", "BoltzTraP2, band interpolation and Boltzmann transport (12 atoms, 6 bands, 626 irreducible k-points): 14 s on 4 vCPUs (AMD EPYC).", "Together these used 17 vCPU-minutes."]}}